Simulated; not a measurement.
{"material": "amorphous Al₇₉Ti₂₁ oxide", "family": "silicate glasses and oxynitrides", "design": {"base": "Al", "second": "Ti", "second_percent": 21, "third": null, "third_percent": 0, "fourth": null, "fourth_percent": 0, "nitrogen": 0}, "nominal_atomic_percent": {"Al": 30.33, "O": 61.61, "Ti": 8.06}, "method": "One cell of this glass, which learned potentials quenched from the melt and DFT then relaxed. One cell's values scatter about the glass's. Springs kept the hot anions from pairing. So fast a quench leaves more disorder than a real glass has, and the composition may really crystallise or unmix. VASP then calculated the cells in r²SCAN+rVV10 at one k-point, without spin. A cell counts as relaxed if no force is over 0.15 eV/Å. A learned potential proposes how the ions follow a strain or a field, and directions in which it slides are pinned. That can leave one cell's modulus a fifth too high. The moduli are Voigt's averages, an upper bound. Neighbours are counted within 1.32 times the cation's usual distance to its three nearest anions, and their means are over the cations. The mean bond length averages each kind of bond's median. The formation energy is from the elements' crystals and molecules, whose runs had their own cutoff and k-meshes, with no correction. The electrons' responses are plain r²SCAN's. The spectrum is of independent electrons on a finer mesh, with the empty bands raised by HSE06's shift. Tauc's line is fitted where α is 30,000 to 200,000 per cm, and no gap is given where it ends well below the cells' lowest transitions. The index is at 633 nm, from ε∞ in a finite field, with that spectrum's dispersion.", "check_against_measurements": {"summary": "Against measurements on dense films and bulk glasses of oxides and oxynitrides, this method's mean error, and its root-mean-square error in a change, were: density 1% low and 5% (45 cases); Young's modulus 18% low and 21% (29 cases); index 1% high and 3% (34 cases); dielectric constant κ 3% low and 37% (76 cases); Tauc gap 13% low and 23% (31 cases, and 1 with no value). Over amorphous materials of all sorts, they were 1% high and 2% for 50 bond lengths, and 1% high and 13% for 53 coordination numbers. No formation energy or thermal conductivity was compared.", "properties": {"density": {"bar": "met", "least_change_taken_as_resolved": "12%"}, "Young's modulus": {"bar": "missed, with an error in a change of 21% (23% among films), against a bar of 11% and 64% for predicting no change", "least_change_taken_as_resolved": "26%"}, "refractive index": {"bar": "missed, with an error in a change of 4.1% among films, against a bar of 3.5% and 19% for predicting no change", "least_change_taken_as_resolved": "7%"}, "dielectric constant κ": {"bar": "missed, with an error in a change of 37% (45% among films), against a bar of 15% and 90% for predicting no change", "least_change_taken_as_resolved": "45%"}, "Tauc gap": {"bar": "missed, with an error in a change of 23%, against a bar of 9% and 39% for predicting no change", "least_change_taken_as_resolved": "26%"}, "mean bond length": {"bar": "missed, with an error in a change of 2.7% among films, against a bar of 2% and 22% for predicting no change", "least_change_taken_as_resolved": "4%"}, "mean coordination number": {"bar": "missed, with an error in a change of 13% (15% among films), against a bar of 10% and 69% for predicting no change", "least_change_taken_as_resolved": "17%"}}}, "atoms_in_the_cell": {"Al": 30, "O": 61, "Ti": 8}, "density_g_per_cm3": 3.506, "youngs_modulus_gpa": 160.309, "mean_coordination": 4.947, "mean_bond_length_angstrom": 1.853, "formation_energy_ev_per_atom": -3.24, "static_dielectric_constant": 12.287, "refractive_index": 1.873, "tauc_gap_ev": 4.327, "bulk_modulus_gpa": 130.136, "shear_modulus_gpa": 61.91, "electronic_dielectric_constant": 3.409, "hse06_gap_between_levels_at_gamma_ev": 4.484, "failures": [], "structure_from_the_learned_potential": {"cubic_cell_side_angstrom": 10.08, "positions_angstrom": {"Al": [[6.096, 9.331, 3.352], [3.157, 5.071, 1.686], [0.743, 4.149, 4.38], [8.357, 7.166, 0.778], [3.716, 5.095, 4.281], [8.794, 0.474, 8.414], [7.681, 2.329, 6.356], [3.061, 7.04, 9.407], [8.952, 9.1, 4.315], [10.009, 2.052, 0.258], [8.132, 0.245, 1.459], [1.315, 5.664, 6.864], [7.754, 3.565, 9.318], [0.673, 4.819, 9.975], [3.274, 8.1, 2.297], [0.134, 3.134, 7.334], [9.206, 7.9, 7.038], [5.59, 8.818, 0.25], [4.862, 1.413, 8.928], [1.6, 0.032, 8.54], [3.015, 2.237, 3.583], [5.565, 1.716, 1.819], [5.721, 3.259, 4.575], [6.731, 6.715, 8.493], [1.007, 0.187, 2.299], [3.776, 9.518, 4.889], [2.585, 1.687, 0.483], [8.158, 4.987, 6.387], [6.139, 6.304, 4.202], [0.564, 8.308, 0.317]], "O": [[0.655, 5.533, 3.223], [4.854, 2.103, 3.349], [7.084, 2.047, 4.665], [9.631, 1.318, 2.014], [2.978, 1.148, 8.785], [2.453, 1.187, 2.237], [4.379, 1.733, 0.572], [2.715, 6.523, 7.629], [0.374, 10.049, 4.034], [1.485, 3.103, 0.432], [1.058, 0.445, 0.286], [5.507, 9.831, 8.918], [8.32, 1.092, 9.982], [1.238, 10.008, 6.811], [9.04, 3.839, 3.598], [9.047, 8.784, 1.163], [3.959, 8.934, 6.632], [4.591, 4.542, 0.842], [9.408, 1.943, 5.857], [7.85, 10.032, 3.303], [1.561, 8.544, 1.901], [4.08, 7.97, 0.653], [4.057, 3.526, 5.33], [2.953, 3.971, 3.016], [3.012, 1.029, 5.041], [4.28, 9.271, 3.141], [6.914, 5.115, 9.25], [8.443, 3.469, 7.667], [9.921, 6.592, 0.138], [7.947, 5.904, 1.893], [9.578, 7.555, 3.752], [6.722, 3.891, 6.078], [0.803, 4.635, 8.216], [7.234, 2.267, 2.026], [7.446, 0.839, 7.323], [2.105, 5.372, 5.21], [5.488, 4.773, 3.66], [4.84, 6.385, 8.691], [1.28, 2.536, 4.14], [6.162, 2.76, 9.232], [6.944, 7.714, 9.95], [0.511, 7.138, 6.201], [4.978, 1.38, 7.079], [0.089, 1.657, 8.457], [4.687, 6.402, 5.312], [7.741, 5.916, 4.868], [6.132, 7.861, 7.223], [1.905, 8.413, 9.212], [2.461, 8.3, 4.511], [6.218, 9.987, 1.509], [5.666, 9.764, 5.074], [2.261, 5.753, 0.313], [8.239, 6.429, 7.49], [9.934, 4.568, 5.946], [3.314, 6.412, 2.887], [9.225, 3.718, 0.175], [3.887, 3.635, 8.15], [8.36, 8.905, 5.907], [1.707, 2.642, 6.651], [6.463, 7.667, 3.24], [9.452, 8.926, 8.488]], "Ti": [[1.239, 7.063, 4.388], [4.303, 7.192, 6.894], [0.999, 1.079, 5.479], [5.106, 4.425, 9.278], [8.417, 2.16, 3.378], [5.986, 9.719, 6.876], [3.504, 2.505, 6.767], [8.847, 5.778, 3.354]]}}, "structure_relaxed_by_dft": {"cubic_cell_side_angstrom": 10.089, "positions_angstrom": {"Al": [[6.096, 9.337, 3.377], [3.177, 5.074, 1.687], [0.731, 4.149, 4.383], [8.374, 7.171, 0.765], [3.719, 5.102, 4.283], [8.806, 0.473, 8.411], [7.698, 2.323, 6.347], [3.072, 7.033, 9.419], [8.963, 9.121, 4.31], [10.003, 2.05, 0.247], [8.134, 0.227, 1.451], [1.335, 5.645, 6.877], [7.751, 3.561, 9.31], [0.67, 4.816, 9.988], [3.269, 8.098, 2.302], [0.132, 3.135, 7.337], [9.226, 7.903, 7.057], [5.589, 8.817, 0.256], [4.856, 1.427, 8.95], [1.625, 0.02, 8.548], [3.013, 2.236, 3.574], [5.556, 1.697, 1.83], [5.727, 3.259, 4.58], [6.728, 6.729, 8.496], [1.003, 0.184, 2.285], [3.77, 9.523, 4.896], [2.578, 1.692, 0.483], [8.167, 4.987, 6.405], [6.147, 6.306, 4.218], [0.567, 8.323, 0.299]], "O": [[0.654, 5.547, 3.249], [4.856, 2.099, 3.362], [7.104, 2.052, 4.652], [9.633, 1.318, 1.999], [2.98, 1.162, 8.798], [2.446, 1.19, 2.231], [4.373, 1.752, 0.582], [2.726, 6.515, 7.64], [0.375, 10.066, 4.019], [1.476, 3.105, 0.434], [1.054, 0.441, 0.269], [5.49, 9.844, 8.938], [8.321, 1.078, 9.985], [1.254, 10.029, 6.821], [9.052, 3.841, 3.586], [9.06, 8.784, 1.166], [3.94, 8.946, 6.645], [4.621, 4.568, 0.847], [9.429, 1.942, 5.879], [7.854, 10.051, 3.298], [1.568, 8.557, 1.887], [4.083, 7.964, 0.659], [4.068, 3.54, 5.346], [2.967, 3.97, 3.014], [3.012, 1.032, 5.033], [4.285, 9.261, 3.154], [6.912, 5.113, 9.222], [8.447, 3.475, 7.662], [9.937, 6.6, 0.121], [7.967, 5.912, 1.885], [9.591, 7.57, 3.757], [6.727, 3.884, 6.079], [0.808, 4.628, 8.227], [7.222, 2.273, 2.008], [7.451, 0.833, 7.322], [2.111, 5.365, 5.217], [5.502, 4.777, 3.669], [4.842, 6.404, 8.705], [1.286, 2.543, 4.151], [6.156, 2.764, 9.225], [6.95, 7.723, 9.96], [0.52, 7.125, 6.233], [4.969, 1.388, 7.097], [0.077, 1.671, 8.466], [4.692, 6.414, 5.314], [7.75, 5.904, 4.88], [6.126, 7.883, 7.231], [1.925, 8.418, 9.213], [2.455, 8.298, 4.518], [6.214, 9.991, 1.517], [5.663, 9.78, 5.095], [2.264, 5.746, 0.32], [8.239, 6.444, 7.493], [9.943, 4.568, 5.952], [3.339, 6.41, 2.884], [9.221, 3.718, 0.162], [3.884, 3.653, 8.157], [8.423, 8.917, 5.914], [1.71, 2.649, 6.657], [6.507, 7.681, 3.287], [9.474, 8.934, 8.507]], "Ti": [[1.219, 7.069, 4.425], [4.303, 7.206, 6.899], [1.003, 1.081, 5.476], [5.108, 4.437, 9.283], [8.409, 2.173, 3.344], [5.957, 9.752, 6.909], [3.503, 2.521, 6.774], [8.85, 5.795, 3.361]]}}, "run_times": ["melt and quench on the learned potential PET-MAD-S 1.6 (with VASP's single points, to correct its pressure), 6 runs (99 atoms): 5,921 to 7,774 s each on 4 vCPUs (AMD EPYC, Intel Xeon).", "r²SCAN+rVV10 relaxation in VASP, 6 runs (99 atoms): 251 to 906 s each on 16 vCPUs (AMD EPYC, Intel Xeon).", "r²SCAN response to a field in VASP, 4 runs (99 atoms): 736 to 1,298 s each on 16 vCPUs (AMD EPYC).", "r²SCAN+rVV10 force constants in VASP, 4 runs (99 atoms): 446 to 760 s each on 16 vCPUs (AMD EPYC).", "r²SCAN+rVV10 elastic constants in VASP, 6 runs (99 atoms): 603 to 1,021 s each on 16 vCPUs (AMD EPYC, Intel Xeon).", "HSE06 levels in VASP, 4 runs (99 atoms): 132 to 242 s each on 16 vCPUs (AMD EPYC).", "r²SCAN optical spectrum in VASP, 4 runs (99 atoms): 271 to 696 s each on 16 vCPUs (AMD EPYC, Intel Xeon)."]}